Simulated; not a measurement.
{"formula": "Ag2CuAsSe4", "space_group": "I-4", "property": "Seebeck coefficient against doping and temperature", "of": {"carriers": "holes"}, "method": {"name": "Boltzmann equation at a constant relaxation time, on HSE06's bands with spin–orbit coupling, as our own script fitted them to its levels and r²SCAN's", "program": "The DFT code and BoltzTraP2 26.3.1", "known_error": "In our tests on five undoped semimetals at 300 K, it had the wrong sign in two, and missed the measured coefficients by 8 to 79 μV/K, while it gave another, Fe₂VAl, a false gap of about 1 eV. In later tests with the DFT code on ScAs and WSi₂, whose bands overlap by over 1 eV, it had the right signs, and missed their small coefficients by up to 7 μV/K. In our tests on 16 doped crystals with gaps under 1 eV in r²SCAN, it missed 66 measured coefficients by 20 μV/K in the median, and nine in ten by under 70."}, "notes": ["BoltzTraP2 interpolated the bands from 254 k-points that symmetry leaves distinct, and misses further points near the edges by about 3 meV.", "The undoped values hang on the gap, and the coefficient above all on the assumption that electrons and holes have the same relaxation time. At 300 K they hold only for a perfect crystal, since a real one's defects can outnumber so few carriers.", "Each mass is that of one parabolic band with as many holes and the same conductivity or Seebeck coefficient. Those are of the holes alone, and count the undoped crystal's own among them.", "The values without an axis are for grains of all orientations side by side.", "While one sign of carrier conducts, the coefficient depends on how the relaxation time changes with energy, and not on its length. The second set of values has scattering in proportion to the density of states, which in doped crystals missed measurements by more, nearly always falling short, and sometimes had the wrong sign.", "Doping only moves the Fermi level in the static crystal's bands, which is crude at 10²¹ per cm³. Phonon drag and polarons are left out, and whether the crystal can be so doped or so heated isn't calculated.", "The remaining notes are on the crystal's structure and ground state.", "r²SCAN+rVV10 puts Cu's and Ag's filled d levels too high, so such a compound's gap is typically 0.6 to 1.1 eV too narrow, and can close."], "caution": "Some of these results are doubtful; see the notes after them.", "structure": {"cell": {"a": 5.946, "c": 10.825}, "sites": [["Ag", "2a", 0, 0, 0], ["Ag", "2c", 0, 0.5, 0.25], ["Cu", "2b", 0, 0, 0.5], ["As", "2d", 0, 0.5, 0.75], ["Se", "8g", 0.214, 0.2524, 0.622]], "relaxed_in": "r²SCAN+rVV10", "starting_structure": "a calculated one from the Alexandria database"}, "values": {"net_doping_per_cm3": [1e+18, 1e+19, 1e+20, 1e+21], "seebeck_coefficient_microvolt_per_K": {"300 K": [419, 238, 107, 48], "600 K": [413, 368, 201, 91], "900 K": [-43, 347, 270, 127]}, "seebeck_coefficient_with_scattering_by_density_of_states_microvolt_per_K": {"300 K": [315, 143, 45, 12], "600 K": [-249, 227, 98, 16], "900 K": [-242, -173, 129, 31]}, "seebeck_coefficient_by_axis_microvolt_per_K": {"a": {"300 K": [416, 237, 108, 48], "600 K": [421, 369, 202, 92], "900 K": [-48, 349, 271, 129]}, "c": {"300 K": [426, 242, 104, 46], "600 K": [397, 367, 199, 88], "900 K": [-35, 344, 267, 123]}}, "conductivity_over_relaxation_time_1e18_per_ohm_m_s": {"300 K": [0.065, 0.6, 5.2, 40], "600 K": [0.061, 0.51, 4.7, 36], "900 K": [0.32, 0.51, 4.1, 32]}, "conductivity_over_relaxation_time_by_axis_1e18_per_ohm_m_s": {"a": {"300 K": [0.064, 0.59, 5.1, 39], "600 K": [0.06, 0.5, 4.7, 36], "900 K": [0.32, 0.5, 4.1, 32]}, "c": {"300 K": [0.065, 0.62, 5.3, 41], "600 K": [0.064, 0.53, 4.8, 37], "900 K": [0.34, 0.52, 4.2, 32]}}, "undoped_seebeck_coefficient_microvolt_per_K": {"300 K": -455, "600 K": -221, "900 K": -117}, "undoped_seebeck_coefficient_with_scattering_by_density_of_states_microvolt_per_K": {"300 K": -688, "600 K": -344, "900 K": -231}, "undoped_seebeck_coefficient_by_axis_microvolt_per_K": {"a": {"300 K": -428, "600 K": -213, "900 K": -124}, "c": {"300 K": -496, "600 K": -234, "900 K": -104}}, "undoped_conductivity_over_relaxation_time_1e18_per_ohm_m_s": {"300 K": 0.00035, "600 K": 0.052, "900 K": 0.35}, "undoped_conductivity_over_relaxation_time_by_axis_1e18_per_ohm_m_s": {"a": {"300 K": 0.00032, "600 K": 0.048, "900 K": 0.34}, "c": {"300 K": 0.00042, "600 K": 0.059, "900 K": 0.36}}, "undoped_carriers_of_each_sign_per_cm3": {"300 K": 930000000000000.0, "600 K": 1.9e+17, "900 K": 2.2e+18}, "fermi_level_below_the_valence_band_top_eV": {"300 K": [-0.06, 0.01, 0.11, 0.32], "600 K": [-0.19, -0.07, 0.07, 0.3], "900 K": [-0.28, -0.18, 0.01, 0.26]}, "conductivity_mass_in_electron_masses": {"300 K": [0.44, 0.47, 0.54, 0.71], "600 K": [0.55, 0.55, 0.6, 0.77], "900 K": [0.65, 0.66, 0.69, 0.87]}, "seebeck_mass_in_electron_masses": {"300 K": [0.56, 0.62, 0.84, 1.6], "600 K": [0.87, 0.89, 1.0, 1.6], "900 K": [1.2, 1.2, 1.2, 1.6]}, "highest_power_factor_over_relaxation_time_1e10_W_per_m_K2_s": {"300 K": 9.8, "600 K": 31, "900 K": 52}, "doping_at_that_power_factor_per_cm3": {"300 K": 6e+20, "600 K": 8e+20, "900 K": 9e+20}, "seebeck_coefficient_at_that_power_factor_microvolt_per_K": {"300 K": 61, "600 K": 102, "900 K": 131}, "with_a_coefficient_of_at_least_100_microvolt_per_K": {"highest_power_factor_over_relaxation_time_1e10_W_per_m_K2_s": {"300 K": 6.0}, "doping_at_that_power_factor_per_cm3": {"300 K": 1e+20}, "seebeck_coefficient_at_that_power_factor_microvolt_per_K": {"300 K": 101}}, "gap_of_these_bands_eV": 0.41}, "ground_state": {"method": "r²SCAN+rVV10", "program": "dft", "energy_above_hull_meV_per_atom": 35, "magnetic_order": "none"}, "notes_on_the_results": {"notes": ["The bands are r²SCAN's, corrected by a fit to HSE06's own levels at 59 k-points. Near the edges the fit misses a point that is left out of it by about 26 meV, on average.", "The bands have a gap of 0.41 eV, against next to no gap or overlap in r²SCAN with spin–orbit coupling. HSE06 was made self-consistent on a thin k-mesh, which can widen a narrow gap by about 0.05 eV.", "Within 0.3 eV of their top, the valence bands have maxima at a point near k = (0.01, 0.04, 0) (one valley) and at Γ (one valley, 0.28 eV lower). Here k is in the reciprocal axes of the conventional cell. Near the valence band's top the fit misses one of HSE06's own levels by 83 meV, so a valley there may be only the fit's, and the holes' masses and coefficients may be well off. Valleys with a barrier of under 15 meV between them count as one.", "If the real crystal has a gap, even HSE06 may leave it too narrow or closed, since the structure was relaxed without one, which can move the bonds that set it.", "The undoped crystal's own electrons and holes change the coefficient by 10 μV/K or more up to 10¹⁸ per cm³ at 600 K and up to 10¹⁹ at 900 K, and the second set's often at heavier doping and lower temperature too. Those values, of which some even have their sign reversed, hang on the gap, and on giving electrons and holes the same relaxation time.", "The highest power factor is sought among the dopings of 10¹⁷ to 10²¹ per cm³ that give the coefficient the carriers' own sign, and leave the Fermi level within 0.5 eV of the gap. At 300 K its coefficient is under 100 μV/K in size, so the carriers' own conduction of heat would leave a poor thermoelectric."]}, "run_times": {"this_property": ["r²SCAN single point, 2 runs (8 atoms): 11 s (4×4×4 k-mesh) and 22 s (200 k-points) on 4 vCPUs (AMD EPYC).", "r²SCAN single point with band energies, 4 runs (8 atoms, 128 k-points): from 17 s (bands at 18 k-points) to 35 s (bands at 97 k-points) on 4 vCPUs (AMD EPYC), summing to 89 s.", "r²SCAN single point with band energies (8 atoms, 128 k-points, bands at 571 k-points): 33 s on 16 vCPUs (AMD EPYC).", "r²SCAN+SOC single point with band energies, 7 runs (8 atoms, 5×5×5 k-mesh): from 19 s (bands at 5 k-points) to 2.1 min (bands at 91 k-points) on 16 vCPUs (AMD EPYC), summing to 5.4 min.", "Gaussian-process model of a hybrid's correction to the bands, 5 runs: 2 s each on 4 vCPUs (Intel Xeon), summing to 10 s.", "HSE06+SOC single point with band energies, 4 runs (8 atoms, 16 k-points, light settings): from 3.0 min (bands at 12 k-points) to 4.3 min (bands at 18 k-points) on 16 vCPUs (AMD EPYC), summing to 14 min.", "BoltzTraP2, band interpolation and Boltzmann transport (8 atoms, 10 bands, 254 irreducible k-points): 10 s on 4 vCPUs (Intel Xeon).", "BoltzTraP2, band interpolation and search for valleys (8 atoms, 10 bands, 254 irreducible k-points): 10 s on 4 vCPUs (Intel Xeon).", "Together these used 5.5 vCPU-hours."]}}